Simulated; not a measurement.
{"formula": "CaLa2Sn", "space_group": "P4/mmm", "property": "Bader charges", "method": {"name": "r²SCAN, with Bader's analysis of the density", "program": "our DFT code", "known_error": "In our tests on over 100 crystals, our DFT code's and VASP's mean charges of an element differed by 0.01 e in the median, and by about 0.3 e at most, in perchlorates, where our DFT code's match a calculation with all the electrons."}, "notes": ["A Bader charge is not an oxidation state: in a salt it's usually smaller, and in an alloy it also counts how the atoms share the space.", "Our own script averages the atoms' charges, and gives any maximum of the density on a bond between two like atoms of a non-metal or metalloid to those atoms.", "Electrons between the atoms, as in an electride, count as an atom's unless the density has a maximum there.", "The values leave out spin–orbit coupling."], "structure": {"cell": {"a": 5.018, "c": 5.102}, "sites": [["Ca", "1a", 0, 0, 0], ["La", "2e", 0, 0.5, 0.5], ["Sn", "1c", 0.5, 0.5, 0]], "relaxed_in": "r²SCAN", "starting_structure": "a calculated one from the Alexandria database"}, "values": {"mean_charges_e": {"Ca": 1.14, "La": 0.48, "Sn": -2.11}, "mean_basin_volumes_Å3": {"Ca": 16.8, "La": 32.0, "Sn": 47.6}}, "ground_state": {"method": "r²SCAN", "program": "our DFT code", "energy_above_hull_meV_per_atom": 82, "magnetic_order": "none"}, "repeats": [{"of": "Bader's analysis", "report": ["The program critic2 divided VASP's r²SCAN density of our DFT code's structure among the atoms by Bader's method.", "Bader charges, in e, as each element's mean: Ca +1.13, La +0.48 and Sn −2.09."]}], "run_times": {"this_property": ["Our DFT code, r²SCAN single point with Bader charges (4 atoms, 1,694 k-points): 18 s on 4 vCPUs (AMD EPYC)."]}}